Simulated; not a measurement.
{"formula": "TlAgTcCl6", "space_group": "P-31c", "property": "electric field gradients and quadrupole couplings", "method": {"name": "r²SCAN+rVV10", "program": "dft", "known_error": "In our tests on 74 crystals, none a known magnet or with a U, 83 quadrupole couplings lay typically 10% from the measured ones, but small ones can be far off, and in four salts with nearly degenerate d orbitals Fe's Mössbauer splittings were mostly 1.6 to 3 times too large."}, "notes": ["The gradients are for atoms at rest. Vzz is the tensor's principal value of largest size. A coupling is the size of eQVzz/h, for the isotope's tabulated quadrupole moment Q (Stone, IAEA, INDC(NDS)-0833, 2021).", "Spin–orbit coupling is left out, which can move the gradients at and beside Tl. In our tests it moved some heavy elements' by next to nothing, and Bi's in Bi₂Se₃ by over half.", "We haven't compared a gradient at Tl with measurement, so the known error doesn't cover it.", "The gradients are those of the magnetic state, whose order, uneven filling of the orbitals or slight distortion can give a site a gradient or an asymmetry that the structure's symmetry forbids. Where it makes a site's atoms differ, the largest is given. An NQR line leaves out the hyperfine field of that order, which would split it.", "The remaining notes are on the crystal's structure and ground state.", "Without a U, the gap in r²SCAN+rVV10 of a compound with moments on an open d shell can be several times too narrow.", "r²SCAN+rVV10 can choose the wrong magnetic order, or give one to a crystal that really has none."], "caution": "Some of these results are doubtful; see the notes after them.", "structure": {"cell": {"a": 6.785, "c": 12.601}, "sites": [["Tl", "2b", 0, 0, 0], ["Ag", "2c", "1/3", "2/3", 0.25], ["Tc", "2d", "2/3", "1/3", 0.25], ["Cl", "12i", 0.0406, 0.3934, 0.641]], "relaxed_in": "r²SCAN+rVV10", "starting_structure": "a calculated one from the Alexandria database"}, "values": {"sites": {"Tl": {"Vzz_1e21_V_per_m2": -1.15, "asymmetry": 0.09}, "Ag": {"Vzz_1e21_V_per_m2": 2.25, "asymmetry": 0.0}, "Tc": {"Vzz_1e21_V_per_m2": 0.148, "asymmetry": 0.92, "isotope": "99Tc", "quadrupole_coupling_size_MHz": 0.462, "highest_NQR_line_MHz": 0.071}, "Cl": {"Vzz_1e21_V_per_m2": 14.3, "asymmetry": 0.38, "Vzz_axis": "towards a neighbouring Tc", "isotope": "35Cl", "quadrupole_coupling_size_MHz": 28.2, "highest_NQR_line_MHz": 14.4}}}, "ground_state": {"method": "r²SCAN+rVV10", "program": "dft", "energy_above_hull_meV_per_atom": 65, "magnetic_order": "antiferromagnetic"}, "notes_on_the_results": {"notes": ["By Löwdin's projections, Cl's p orbital along the axis of Vzz holds 1.64 electrons, and the two across it 1.89 each on average. These counts move charge from anions to cations, so they compare only between sites with like neighbours, and to about 0.03 electron. In our tests such counts followed large changes of a gradient, but not always those of about 10%.", "Where the asymmetry is near 1, Vzz's sign and axis say little."]}, "run_times": {"this_property": ["r²SCAN+rVV10 single point with electric field gradients (36 atoms, 54 k-points, spin-polarised): 1.8 min on 16 vCPUs (Intel Xeon).", "r²SCAN+rVV10 single point (36 atoms, 54 k-points, spin-polarised): 1.7 min on 16 vCPUs (Intel Xeon).", "Together these used 55 vCPU-minutes."]}}